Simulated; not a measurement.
{"formula": "K6ZnF12", "space_group": "R-3", "property": "band gap", "method": {"name": "HSE06, without phonons or spin–orbit coupling", "program": "The DFT code, with its own PAW data", "known_error": "We have no test on such magnets, and in our tests on 44 magnetic insulators of 3d metals HSE06 missed the measured gap by 0.7 eV on average."}, "notes": ["The remaining notes are on the crystal's structure and ground state.", "r²SCAN can give a metal moments that are too large, or that the real one lacks, and can choose the wrong order."], "caution": "The crystal's structure or ground state is in some doubt; see the notes after the results.", "values": {"band_gap_eV": 1.09, "gap_type": null, "least_direct_gap_eV": null, "sizes_of_the_largest_moments_within_atomic_spheres_μB": {"F": 0.49, "Zn": 0.29}}, "structure": {"cell": {"a": 10.838, "c": 10.237}, "sites": [["K", "18f", 0.0573, 0.4852, 0.3271], ["Zn", "3a", 0, 0, 0], ["F", "18f", 0.0349, 0.1651, 0.8948], ["F", "18f", 0.0673, 0.4934, 0.0603]], "relaxed_in": "r²SCAN", "starting_structure": "a calculated one from the Alexandria database"}, "ground_state": {"method": "r²SCAN", "program": "dft", "energy_above_hull_meV_per_atom": 50, "band_gap_eV": 0.0, "magnetic_order": "ferromagnetic"}, "notes_on_the_results": {"notes": ["By itself the majority spin has a gap of 8.38 eV, and the minority spin one of 1.09.", "The band edges were sought over the whole zone, but the least direct gap wasn't.", "HSE06's state is the lowest that the DFT code found in a search among other orbitals, spin states and valences, in the ground state's cell and magnetic order.", "It lies 14 meV per atom below the state that HSE06 reaches without a search, which has no gap.", "Its orbitals appear to be complex ones, which carry currents even without spin–orbit coupling, since the DFT code gave up the symmetry between k and −k for them.", "Exact exchange can favour those in a structure that is held symmetric, whereas a distortion might favour real orbitals, with another gap.", "The search can miss a lower state, and doesn't try orders of the charges or orbitals that need a larger cell.", "The gap is from a k-mesh of 54 points, and changes by under 1% on one of 128.", "The structure was relaxed as a metal's, since r²SCAN leaves it no gap.", "The remaining notes are on the crystal's structure and ground state.", "Its largest moments lie on anions, and r²SCAN could have missed a gap that needs a distortion, or an order of the orbitals or charges.", "The ground state's Fermi level lies less than 0.1 eV above a gap of about 0.6 eV, with 1 electron between them for every 19 atoms, and less than 0.1 eV below a gap of about 0.6 eV, with 1 hole between them for every 19 atoms. The crystal's carriers and moments are those of holes in its anions' p bands. A functional without exact exchange spreads such holes too far, and so can a hybrid on the same symmetric structure. A real crystal would probably trap them, on single anions or in bonds between two, and not be a magnetic metal."]}, "run_times": {"this_property": ["HSE06 single point (19 atoms, 54 k-points, spin-polarised): 54 s on 16 vCPUs (Intel Xeon).", "HSE06 search for a lower state of the electrons (19 atoms, 54 k-points, spin-polarised): 20 min on 16 vCPUs (Intel Xeon).", "HSE06 single point with a search for the band edges (19 atoms, 54 k-points, spin-polarised): 5.0 min on 16 vCPUs (Intel Xeon).", "HSE06 single point with a search for the band edges, on a denser k-mesh (19 atoms, 128 k-points, spin-polarised): 6.4 min on 16 vCPUs (Intel Xeon).", "Together these used 8.6 vCPU-hours."]}}